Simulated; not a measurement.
{"formula": "Tl4ZrS4", "space_group": "P-1", "property": "spin–orbit splittings at the band edges", "method": {"name": "r²SCAN with spin–orbit coupling", "program": "dft", "known_error": "In our tests on 11 semiconductors with no atom heavier than tellurium, r²SCAN's split-off energies were typically 5% under the measured ones (in Carrier and Wei, arXiv:cond-mat/0403409), while its gaps are usually too narrow, and its spin splittings have had only one test against measurement (Sakano et al., arXiv:1205.3005)."}, "notes": ["The bands, and so the gap, were made self-consistent with spin–orbit coupling, with no atom moved.", "The crystal has an inversion, which with time reversal keeps every level twofold, so no band's spins are split.", "Coordinates of k are in the reciprocal axes of the conventional cell.", "The remaining notes are on the crystal's structure and ground state.", "The gap in r²SCAN+rVV10 is typically 20 to 30% too narrow, by our tests.", "With spin–orbit coupling a gap in r²SCAN+rVV10 is usually too narrow, so it needn't be nearer the real one than the gap without."], "caution": "The crystal's structure or ground state is in some doubt; see the notes after the results.", "values": {"r²SCAN_gap_without_the_coupling_eV": 1.8, "r²SCAN_gap_with_the_coupling_eV": 1.69, "valence_top_at": "near k = (0.42, −0.52, 0.02)", "conduction_bottom_at": "zone-boundary point k = (0.5, 0, 0)", "valence_spin_splitting_meV": 0, "valence_spin_splitting_coefficient_α_eV_Å": 0, "conduction_spin_splitting_meV": 0, "conduction_spin_splitting_coefficient_α_eV_Å": 0}, "structure": {"cell": {"a": 9.045, "b": 9.04, "c": 15.507, "alpha": 103.93, "beta": 105.12, "gamma": 90.19}, "sites": [["Tl", "2i", 0.051, 0.584, 0.801], ["Tl", "2i", 0.2209, 0.2236, 0.4005], ["Tl", "2i", 0.2238, 0.5882, 0.5978], ["Tl", "2i", 0.2274, 0.9497, 0.7962], ["Tl", "2i", 0.2288, 0.4006, 0.9935], ["Tl", "2i", 0.3808, 0.5945, 0.3926], ["Tl", "2i", 0.3924, 0.2048, 0.1941], ["Tl", "2i", 0.3946, 0.7798, 0.999], ["Tl", "2i", 0.4149, 0.9616, 0.5998], ["Tl", "2i", 0.4194, 0.4028, 0.8], ["Zr", "1a", 0, 0, 0], ["Zr", "2i", 0.0172, 0.1829, 0.5996], ["Zr", "2i", 0.1745, 0.8072, 0.1994], ["S", "2i", 0.0605, 0.5485, 0.4031], ["S", "2i", 0.0672, 0.8934, 0.5791], ["S", "2i", 0.071, 0.7304, 0.0201], ["S", "2i", 0.0891, 0.0821, 0.1792], ["S", "2i", 0.0979, 0.2375, 0.7778], ["S", "2i", 0.2386, 0.5347, 0.1958], ["S", "2i", 0.2538, 0.886, 0.3787], ["S", "2i", 0.275, 0.0718, 0.9977], ["S", "2i", 0.2903, 0.2522, 0.6041], ["S", "2i", 0.4438, 0.8788, 0.1962]], "relaxed_in": "r²SCAN+rVV10", "starting_structure": "a measured one from the Crystallography Open Database"}, "ground_state": {"method": "r²SCAN+rVV10", "program": "dft", "energy_above_hull_meV_per_atom": 0, "magnetic_order": "none"}, "notes_on_the_results": {"notes": ["Without the coupling, neither edge is a threefold level that lies clear of the other bands, so no split-off energy is given.", "The remaining notes are on the crystal's structure and ground state.", "The ground state's band edges weren't searched for again with spin–orbit coupling, so its gap with that may be too wide."]}, "run_times": {"this_property": ["r²SCAN single point, 2 runs (45 atoms): 24 s (12 k-points) and 37 s (40 k-points) on 16 vCPUs (Intel Xeon).", "r²SCAN single point with band energies, 3 runs (45 atoms, 12 k-points): from 34 s (bands at 30 k-points) to 88 s (bands at 54 k-points) on 16 vCPUs (Intel Xeon), summing to 3.4 min.", "r²SCAN+SOC single point with band energies (45 atoms, 12 k-points, with a search for the band edges over many further k-points): 1.8 min on 16 vCPUs (Intel Xeon).", "Together these used 99 vCPU-minutes."]}}